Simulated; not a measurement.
{"formula": "C5H8Cl3MnNO", "space_group": "P2_1/c", "property": "magnetocrystalline anisotropy and orbital moments", "method": {"name": "r²SCAN with spin–orbit coupling, in the projected form, by second variation, without the spins' canting", "program": "dft", "known_error": "On insulators with first-row d³ or high-spin d⁵ ions in our tests, it missed the measured anisotropy by up to 0.35 meV per magnetic atom. On eight of those in the DFT code, second variation missed by up to 0.13 meV, which was half of that crystal's measured value, and gave the wrong sign for one with a tiny anisotropy. r²SCAN has no unique form for spins that can tilt. On 60 random magnets with small cells, in the DFT code but with older PAW data and coarser k-meshes, the spin–orbit part in its multicollinear form, which we trust less, differed from the projected form's by a median of 21%, and had the other sign for 6."}, "notes": ["These values belong to the calculated collinear order, which may well not be the real one, and another order would have others.", "The anisotropy is for 0 K, and includes the dipolar energy. We haven't tested the orbital moments against measurements.", "The remaining notes are on the crystal's structure and ground state.", "Without a U, the gap in r²SCAN+rVV10 of a compound with moments on an open d shell can be several times too narrow.", "r²SCAN+rVV10 can choose the wrong magnetic order, or give one to a crystal that really has none."], "caution": "Some of these results are doubtful; see the notes after them.", "structure": {"cell": {"a": 11.283, "b": 7.145, "c": 14.076, "beta": 126.12}, "sites": [["N", "4e", 0.1485, 0.1325, 0.2549], ["H", "4e", -0.0012, 0.6314, 0.426], ["H", "4e", 0.0896, 0.1333, 0.4593], ["H", "4e", 0.1706, 0.636, 0.2222], ["H", "4e", 0.2165, 0.636, 0.4195], ["H", "4e", 0.233, 0.1303, 0.2464], ["H", "4e", 0.2934, 0.1311, 0.4366], ["H", "4e", 0.4244, 0.0001, 0.8702], ["H", "4e", 0.4835, 0.1955, 0.9306], ["Mn", "4e", 0.4998, 0.6609, 0.7602], ["C", "4e", 0.0113, 0.1325, 0.1553], ["C", "4e", 0.0641, 0.1338, 0.3723], ["C", "4e", 0.0795, 0.6342, 0.2288], ["C", "4e", 0.1064, 0.6338, 0.3389], ["C", "4e", 0.1787, 0.133, 0.3624], ["O", "4e", 0.4262, 0.1332, 0.8539], ["Cl", "4e", 0.3032, 0.0872, 0.1304], ["Cl", "4e", 0.3207, 0.5962, 0.1229], ["Cl", "4e", 0.4274, 0.6968, 0.8946]], "relaxed_in": "r²SCAN+rVV10", "starting_structure": "a measured one from the Crystallography Open Database"}, "values": {"anisotropy_constant_MJ_per_m3": 0.025, "anisotropy_energy_meV_per_magnetic_atom": 0.035, "easy_axis": "[−0.64 0 1]", "hard_axis": "b", "direction_is_clear_of_the_known_error": false, "orbital_moments_μB": {"spins along [−0.64 0 1]": {"Mn": 0.004}, "spins along [1 0 0.68]": {"Mn": 0.004}}}, "ground_state": {"method": "r²SCAN+rVV10", "program": "dft", "energy_above_hull_meV_per_atom": 130, "magnetic_order": "antiferromagnetic"}, "notes_on_the_results": {"notes": ["In the calculated order, spins are opposed in all of the Mn–Mn pairs at 3.58 Å. The real crystal's pattern can be another.", "Spin–orbit coupling is added to the collinear state by second variation. In r²SCAN the spin moments within atomic spheres are Mn ±4.24 μB. Without spin–orbit coupling, and on a rough k-mesh, the gap is about 1.8 eV.", "The easiest direction comes out as [−0.64 0 1]. Spins along [1 0 0.68] cost 0.0353 meV per magnetic atom more, and along b, the hardest, 0.1047. The barrier between the first two is K = 0.0247 MJ/m³. K is less than semilocal functionals usually miss by in an insulator, so which direction is easier isn't settled.", "In meV per magnetic atom, the energy along [1 0 0.68] less that along [−0.64 0 1] is made of +0.0274 from spin–orbit coupling in second variation and +0.0079 from the dipolar fields between the atoms (without a sample's shape). Half the change in each element's spin–orbit energy is N +0.0000, H +0.0000, Mn +0.0214, C +0.0000, O −0.0019, Cl +0.0080. That splits what two elements cause together equally between them, and would add up to the first part if second order were exact.", "Orbital moments are means over a site's atoms, projected on orthogonalised (Löwdin) atomic orbitals, in second variation, and positive where parallel to the atom's spin.", "The dipolar part is summed over the spin density of the run without spin–orbit coupling. It leaves out each atom's field on itself, taking an atom to be all the points that lie nearest to it. With touching spheres as the atoms, it would be +0.0025 meV per magnetic atom, in place of +0.0079.", "In its projected form, r²SCAN sees the spin density only along the direction that is being tested, so a tilt of the spins away from that direction has no exchange field. Symmetry lets the spins cant when they lie along some of these directions. The projected form leaves out the energy of that canting, which can exceed the whole anisotropy, and reverse its sign. Second variation in the multicollinear form, which includes canting but can also give an ion a false anisotropy, above all one of spin ½, would make the whole energy along [1 0 0.68] less that along [−0.64 0 1] +0.041 meV per magnetic atom, in place of +0.035.", "The finest k-mesh has 96 points, with a smearing of 0.05 eV. The directions are compared by their free energies at that smearing. The PAW data and the cutoff, of 594 eV, are the defaults of the DFT code."]}, "run_times": {"this_property": ["r²SCAN single point (76 atoms, 12 k-points, spin-polarised): 40 s on 16 vCPUs (Intel Xeon).", "NumPy and SciPy, dipolar sum over the spin density: 95 s on 16 vCPUs (Intel Xeon).", "r²SCAN single point with force-theorem magnetic anisotropy, continued from the converged state, 3 runs (76 atoms, 12 k-points, spin-polarised): from 74 s to 5.0 min (96-point k-mesh for the non-self-consistent bands) on 16 vCPUs (Intel Xeon), summing to 9.9 min.", "Together these used 3.2 vCPU-hours."]}}